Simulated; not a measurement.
{"material": "amorphous P₁₄Se₈₆", "nominal_atomic_percent": {"P": 14.0, "Se": 86.0}, "how_its_cells_were_made": "A learned potential (a NEP) cooled 6 melts of about 100 atoms (starting temperature 1200 K) at 0.7 K/ps, under 0.3 GPa, and another, PET-MAD, annealed them. VASP, in r²SCAN+rVV10 without spin, then relaxed each glass's atoms and volume at 0 K. The melts were cooled under a load, which was chosen to bring six trial glasses near their measured densities. So fast a quench leaves more disorder than a real glass has, and the composition may really crystallise or unmix.", "cell": "Number 1 of 6. One cell's values scatter about the glass's.", "atoms_in_the_cell": {"P": 14, "Se": 86}, "structure": {"method": "A learned potential's quench, last relaxed in r²SCAN+rVV10 by our DFT code.", "cubic_cell_side_angstrom": 14.41, "positions_angstrom": {"P": [[3.29, 2.09, 5.52], [6.37, 10.12, 9.78], [7.0, 11.38, 13.25], [4.89, 2.71, 8.39], [7.03, 10.96, 5.64], [2.51, 0.73, 13.51], [2.46, 11.32, 7.77], [2.41, 13.54, 10.56], [12.03, 10.87, 5.3], [0.64, 12.58, 5.03], [0.54, 6.68, 6.69], [7.9, 13.82, 1.3], [5.64, 3.58, 11.61], [7.68, 8.42, 0.27]], "Se": [[8.06, 1.81, 3.76], [4.2, 12.37, 5.04], [3.44, 13.22, 12.55], [10.9, 1.07, 9.58], [13.02, 0.31, 2.09], [2.8, 14.37, 1.22], [8.53, 10.0, 10.44], [11.31, 11.12, 12.51], [0.06, 7.33, 11.18], [13.47, 9.43, 6.28], [3.21, 9.74, 11.06], [8.72, 2.09, 12.71], [1.11, 8.31, 2.68], [6.53, 13.0, 2.9], [10.04, 6.05, 6.66], [1.24, 4.93, 0.44], [5.34, 1.52, 11.51], [7.78, 4.2, 12.35], [11.59, 4.38, 11.3], [12.16, 8.84, 8.19], [0.25, 0.27, 13.16], [1.42, 5.87, 8.65], [2.74, 9.3, 8.77], [8.5, 10.55, 0.39], [13.7, 2.35, 1.32], [3.77, 3.94, 6.74], [1.75, 1.1, 10.19], [13.81, 3.49, 10.99], [6.66, 12.64, 6.89], [0.11, 3.84, 8.83], [2.75, 10.22, 14.31], [10.45, 2.19, 3.76], [7.91, 7.32, 12.91], [14.04, 13.19, 0.37], [11.71, 11.84, 10.32], [8.43, 3.52, 8.85], [2.2, 4.64, 12.82], [7.0, 2.39, 7.38], [13.39, 11.7, 3.68], [13.15, 7.89, 13.03], [0.77, 11.97, 10.74], [10.58, 1.62, 6.03], [8.84, 0.88, 10.7], [4.99, 0.83, 5.42], [13.01, 5.72, 2.33], [5.08, 4.64, 9.64], [8.17, 9.25, 6.64], [3.54, 6.83, 4.19], [2.31, 7.93, 5.86], [6.43, 8.56, 8.08], [11.67, 4.79, 13.58], [4.66, 4.82, 13.22], [5.31, 8.63, 11.21], [7.58, 1.71, 1.5], [9.01, 5.45, 1.63], [10.44, 9.76, 4.38], [0.28, 0.43, 4.7], [9.8, 13.83, 6.24], [9.91, 13.23, 1.1], [2.31, 11.9, 3.62], [4.04, 1.8, 2.05], [6.53, 4.66, 4.37], [12.73, 4.94, 4.52], [3.8, 12.78, 8.9], [6.76, 4.96, 2.03], [6.62, 13.58, 13.84], [11.88, 6.54, 8.04], [5.75, 6.76, 5.07], [2.63, 3.01, 3.45], [13.29, 10.21, 13.4], [0.48, 4.78, 5.44], [12.48, 14.08, 10.57], [9.11, 7.74, 1.97], [11.58, 12.41, 6.9], [8.34, 12.07, 11.54], [5.64, 8.33, 1.4], [1.5, 1.15, 6.61], [13.2, 8.06, 2.48], [8.27, 5.77, 8.18], [2.29, 6.98, 11.87], [0.41, 12.06, 8.44], [4.73, 10.45, 1.28], [1.98, 8.09, 0.47], [11.55, 2.68, 0.19], [5.06, 10.07, 5.01], [8.29, 11.45, 3.78]]}}, "density": {"method": "The volume that VASP's r²SCAN+rVV10 gave after the learned potential's quench.", "known_error": "It was about 4% under the measured density in 32 chalcogenide glasses and films.", "g_per_cm3": 4.01}, "thermal_conductivity": {"method": "Calculated by the harmonic theory of Allen and Feldman, in r²SCAN+rVV10 without spin, by our plane-wave PAW DFT code. That relaxed the cell's atoms again at its volume, to 0.003 eV/Å, and found its force constants by perturbation theory, at 300 eV and Γ. They were interpolated to 4×4×4 wavevectors, with the long-ranged forces of the Born charges. A mode's diffusivity sums its couplings to the others by the heat flux, and we gave that sum's delta function a Gaussian's standard deviation of 0.39 meV, which is four spacings of the lower half of the modes. The modes have Bose–Einstein statistics, and the structure is frozen at every temperature. Anharmonicity, the long free paths of sound waves, any electrons' heat and a film's interfaces are left out.", "known_error": "It usually reads low, and it failed its check on changes. For about 35 chalcogenide glasses and films at room temperature, it gave a median of about 0.75 of the measured value, and 0.6 to 1.15 for eight in ten. Most bulk selenides read about 0.7, as did Ge₂Sb₂Te₅, the best-measured film, while one laboratory's films and two Te-rich glasses mostly read high. It followed the changes among bulk Ge–Ga–Se glasses, but among like tellurides it did worse than assuming none. Other temperatures are unchecked, and many such glasses soften or crystallise below 600 K.", "at_300_k_w_per_m_k": 0.14, "along_x_y_and_z_at_300_k_w_per_m_k": [0.134, 0.139, 0.147], "by_temperature_w_per_m_k": {"100 K": 0.13, "150 K": 0.136, "200 K": 0.138, "250 K": 0.14, "300 K": 0.14, "400 K": 0.141, "500 K": 0.141, "600 K": 0.142}}, "dielectric_response": {"method": "Perturbation theory in r²SCAN+rVV10 by our DFT code, on one shifted k-point, with the ions' part from the harmonic modes at Γ. One soft mode can dominate that part in a cell.", "known_error": "These weren't checked against measurements, and defect levels in a quenched cell's gap can inflate them. In 99 chalcogenide cells the electronic constant was a median 6% above that of a method in VASP, and the static one 9%.", "electronic_dielectric_constant": 7.64, "static_dielectric_constant": 10.2, "mean_born_charges_e": {"P": 1.76, "Se": -0.29}}, "run_times": ["r²SCAN+rVV10 relaxation, perturbation theory with a field and Allen–Feldman sums in our DFT code (100 atoms): 1,498 s on 16 vCPUs (AMD EPYC)."]}